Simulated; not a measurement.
{"formula": "CuCoPdO4", "space_group": "Imma", "property": "effective masses", "method": {"name": "r²SCAN+U without spin–orbit coupling or phonons, as the bare bands' conductivity masses, averaged over each edge's carriers at 300 K", "program": "The DFT code and BoltzTraP2 26.3.1"}, "notes": ["A carrier's mass is the harmonic mean over directions.", "The distance to the next band is the least at one k-point, among the states within 0.1 eV of the edge.", "Coordinates of k are in the reciprocal axes of the conventional cell.", "The remaining notes are on the crystal's structure and ground state.", "r²SCAN binds monovalent Cu in oxides too weakly against divalent Cu and the metal, by about 0.1 eV for each Cu atom in our test against measurement. So it makes Cu₂O unstable against CuO and Cu, though the real one is stable.", "r²SCAN+U puts Cu's and Ag's filled d levels too high, so such a compound's gap is typically 0.8 to 1.5 eV too narrow, and can close."], "caution": "Some of these results are doubtful; see the notes after them.", "values": {"electron_mass_mₑ": 0.91, "electron_masses_by_direction_mₑ": {"along a": 0.7, "along b": 1.1, "along c": 1.1}, "electron_density_of_states_mass_mₑ": 1.2, "effective_density_of_conduction_states_at_300_K_per_cm3": 3.2e+19, "conduction_bottom_at": "zone-boundary point k = (0, 0, 1)", "distance_to_the_next_conduction_band_eV": 0.11, "hole_mass_mₑ": 4.4, "hole_masses_by_direction_mₑ": {"along c": 3.4, "along a": 5.0, "along b": 5.5}, "hole_density_of_states_mass_mₑ": 4.4, "effective_density_of_valence_states_at_300_K_per_cm3": 2.3e+20, "valence_top_at": "Γ", "distance_to_the_next_valence_band_eV": 0.02}, "structure": {"cell": {"a": 5.743, "b": 5.998, "c": 8.312}, "sites": [["Cu", "4e", 0, 0.25, 0.6337], ["Co", "4c", 0.25, 0.25, 0.25], ["Pd", "4a", 0, 0, 0], ["O", "8h", 0, 0.0351, 0.2432], ["O", "8i", 0.2364, 0.25, 0.0185]], "relaxed_in": "r²SCAN+U (U = 2.3 eV on Co)", "starting_structure": "a calculated one from the Alexandria database"}, "ground_state": {"method": "r²SCAN+U", "program": "dft", "energy_above_hull_meV_per_atom": 36, "magnetic_order": "none"}, "notes_on_the_results": {"notes": ["The gap of these bands, 0.43 eV, is well under HSE06's with spin–orbit coupling, 1.04, but HSE06 can overstate the gaps of such compounds, so either may be the nearer.", "The remaining notes are on the crystal's structure and ground state.", "One compound that might be among its lowest competing phases, Cu₅Co₁₉O₃₂ (structure by analogy, space group R3m, with 56 atoms in its primitive cell), went uncalculated, so the energy above the hull may be too low."], "on_the_method": {"known_error": "We have no test on bands as narrow as its holes', whose masses depend strongly on the functional and the U, and whose real carriers often hop as small polarons."}}, "run_times": {"this_property": ["r²SCAN+U single point with band energies, 5 runs (14 atoms, 300 k-points): from 9 s (bands at 64 k-points) to 23 s (bands at 320 k-points) on 16 vCPUs (AMD EPYC), summing to 89 s.", "r²SCAN+U single point with band energies, 2 runs (14 atoms, 300 k-points): 17 s (bands at 1 k-point) and 21 s (bands at 47 k-points) on 4 vCPUs (AMD EPYC).", "BoltzTraP2, band interpolation and Boltzmann transport (14 atoms, 7 bands, 624 irreducible k-points): 26 s on 4 vCPUs (Intel Xeon).", "Together these used 28 vCPU-minutes."]}}